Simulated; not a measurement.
{"formula": "YScInAl", "space_group": "P4mm", "property": "optical response and colour of a metal", "method": {"name": "r²SCAN", "program": "dft", "known_error": "In our tests on 21 metals, its reflectance near 633 nm missed the measured one by 4 percentage points in the median, but by 19 to 28 in copper, TiN and AuAl₂, and in an earlier test by 38 in VN."}, "notes": ["The spectrum is that of independent particles, without local fields or spin–orbit coupling. The free electrons' damping isn't calculated, but taken as 0.1 eV. The transitions between bands are smeared by 0.1 eV, and their lifetimes, which would smooth peaks and dips, are left out.", "A reflectance is a flat surface's at normal incidence, and the colour is that of its mirror reflection in daylight. They and ε are means over polarisations. The film is free-standing and has that mean ε, and the sunlight is AM1.5G. The sphere is far smaller than the wavelength, and a value for a range is a mean over photon energy.", "The lowest plasmon is taken as the first energy at which ε₁ rises through zero with an ε₂ under 2, or under 5 if that zero is sharp. The strongest peak of energy loss can lie far higher. Over 8 eV ε₁ often grazes zero, so the plasmon can be many eV wide, and another zero could have counted. Its energy hasn't been tested against measurement."], "structure": {"cell": {"a": 3.56, "c": 7.205}, "sites": [["Y", "1a", 0, 0, 0], ["Sc", "1a", 0, 0, 0.4785], ["In", "1b", 0.5, 0.5, 0.7169], ["Al", "1b", 0.5, 0.5, 0.2601]], "relaxed_in": "r²SCAN", "starting_structure": "a calculated one from the Alexandria database"}, "values": {"unscreened_plasma_energy_of_free_electrons_eV": 3.36, "least_unscreened_plasma_energy_over_polarisations_eV": 3.15, "polarisation_of_plasmon_and_onset": "none, as they are those of the mean ε", "lowest_plasmon_eV": 13.23, "interband_onset_eV": null, "reflectance_percent": {"450 nm": 57, "550 nm": 59, "633 nm": 58, "650 nm": 58}, "permittivity_at_633_nm": {"ε1": -0.96, "ε2": 25}, "interband_ε2": {"0.5 eV": 21, "0.75 eV": 19, "1 eV": 29, "1.25 eV": 38, "1.5 eV": 35, "2 eV": 25, "3 eV": 14, "5 eV": 6.5}, "plasmonic_quality_−ε1/ε2_at_633_nm": 0.04, "colour_CIELAB": {"L*": 81, "a*": 0, "b*": 1, "C*": 1}, "sunlight_absorbed_by_an_opaque_piece_percent": 42, "daylight_through_a_10_nm_film_percent": 20, "width_of_hyperbolic_range_eV": 0.0, "absorption_of_a_small_sphere_in_water_um2_per_um3": {"400 to 700 nm": 14, "700 to 1350 nm": 3.9}, "mean_interband_ε2_from_800_to_2500_nm": 29}, "ground_state": {"method": "r²SCAN", "program": "dft", "energy_above_hull_meV_per_atom": 70, "magnetic_order": "none"}, "notes_on_the_results": {"notes": ["The free electrons' plasma energy is 3.36 eV (3.5 across c and 3.1 along c). The mean ε₁ first rises through zero at 0.64 eV, but with an ε₂ of 24 that is too damped to count as a plasmon. The lowest zero that is sharp, or has little loss, is the plasmon at 13.23 eV.", "Up to 8 eV, the mean ε₂ of the transitions between bands has local peaks of 38 at 1.2 eV and 8.1 at 6.0 eV. It is already over 1 at 0.3 eV, the lowest energy that is looked at, so no onset is given. A clear window, in which it stays under 1 just above the plasmon, is looked for only where the plasmon lies under 5 eV.", "At 633 nm, by axis, ε is 0.27 + 26i across c and −3.4 + 25i along c. Depending on the polarisation, it reflects 57% across c and 60% along c, a contrast of 2 points by the unrounded values.", "Between 0.5 and 5 eV, a small sphere of it in water absorbs with its most prominent peak at 4.51 eV, where its cross-section for each volume is 81 μm² per μm³ and ε is −2.9 + 4.4i for the polarisation that absorbs most. The sphere's plasmon needs ε₁ near −3.5 and a small ε₂.", "From 4.78 eV to 5.21 eV, ε₁ is negative for one polarisation and positive for another, and that is the widest of several such stretches. But to count as hyperbolic it has to be larger in size than ε₂ in both, and no such range is 0.05 eV wide. Within that stretch it comes nearest at 4.96 eV, where ε is −1.7 + 6.4i across c and 0.89 + 6.1i along c."]}, "run_times": {"this_property": ["r²SCAN single point with independent-particle optics (4 atoms, 648 k-points, 324-point k-mesh for the optics, 58 bands, k·p interpolation between the k-points): 30 s on 4 vCPUs (AMD EPYC)."]}}